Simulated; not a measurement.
{"material": "amorphous SiO₂/largely crystalline HfO₂ with an oxide layer of 75% Ca and 25% Ti", "family": "dipole layers between amorphous silica and largely crystalline hafnia", "design": {"dopant": "Ti", "codopant": "Ca", "share": 75}, "added_cations_1e14_per_cm2": {"Ca": 5.44, "Ti": 1.81}, "method": "Learned potentials made this structure. NEP89 quenched the two films, and PET-MAD relaxed them, and then, with every mass set to 25 u, melted the middle of the stack at 5000 K, held it at 3200 K for 4.5 ps, cooled it to 1400 K in 9 ps and then to 100 K, and relaxed it. r²SCAN at 500 eV (PAW, Γ point, dipole correction) then relaxed it for up to 12 steps, towards 0.12 eV/Å. Atoms tagged 0 stayed where the potentials put them, and those tagged 2 moved as one body. The undoped stacks' and crystalline oxides' values were calculated beforehand in the DFT code, with the same PAW files. A threshold shift is the vacuum step of a blank, which is the same stack with a layer of HfO₂, less this stack's.", "check_against_measurements": "This method missed its check: for six elements, differences between mean shifts were 0.32 V off, where 0.25 was allowed and predicting no change gives 0.44. That supports a large change's direction, and not its size. The other quantities are unchecked. No measured shift was compared for Ca. Measured with Ti alone, in other stacks: about +0.25 V for 1 nm of its oxide (Maeng et al., Applied Physics Letters 96, 082905, 2010).", "limits": "There is no silicon channel, gate metal or fixed charge, and the layer was put at the interface by hand. The potentials have no explicit long-range electrostatics. PET-MAD's energies favour large dipoles more than r²SCAN's do, so it probably exaggerates differences between layers. The slab's free faces can set its gap. The melt's height is fixed by an assumed volume for each oxide, which the added thickness mostly repeats.", "note": "This is one small glass. Its step scatters from glass to glass by 0.6 to 1.2 V, depending on the layer, so only the mean of many is a prediction. A state's shares are as the DFT code divides it among the atoms, and another division would give other shares.", "zero_of_the_shifts": "The blank only adds HfO₂ to HfO₂, which should shift nothing, yet its vacuum step lies 0.26 ± 0.05 V from that of the stack with no layer, for an unknown cause. So the zero of these shifts is unsure by about that much, and those from the blank were mostly more negative than the measured ones.", "threshold_shift_of_all_cells_V": {"mean": -0.563, "standard_error": 0.072, "cells": 128, "mean_from_the_stack_with_no_layer": -0.298}, "r2SCAN": {"vacuum_step_hafnia_less_silica_eV": -0.95, "slab_gap_eV": 2.864, "highest_filled_state_shares": {"Si": 0.02, "O": 0.95, "Hf": 0.02, "Ca": 0.01, "Ti": 0.0}, "lowest_empty_state_shares": {"Si": 0.0, "O": 0.2, "Hf": 0.04, "Ca": 0.0, "Ti": 0.75}, "threshold_shift_V": -0.578, "largest_force_left_eV_per_angstrom": 0.081, "dopants": {"Ca": {"effective_coordination_number": 5.52, "oxygen_bond_angstrom": 2.364, "share_of_its_oxygens_on_Si": 0.57, "share_of_its_oxygens_on_Hf": 0.61}, "Ti": {"effective_coordination_number": 4.36, "oxygen_bond_angstrom": 1.874, "share_of_its_oxygens_on_Si": 0.3, "share_of_its_oxygens_on_Hf": 0.7}}, "Si_O_Si_bridges": 43, "oxygens_on_one_Si": 11, "O_O_bonds": 0}, "structure_from_the_learned_potentials": {"cell_angstrom": [10.5, 10.5, 29.0], "elements": "Si O O O O O O O O O Si O Si O O Si Si Si O O O O Si O O O O O Si O O Si O O O Si Si O O O O O O O O Si O Si O O Si Si Si O Si Si Si Si O O Si O O Si O O O Si O O Si O O O Hf Hf Hf O O Hf Hf O O O O Hf O O O Hf O O Hf O O O Hf O O Hf Hf Hf O Hf O O O O Hf O Hf O O O Hf Hf O O O O Hf O Hf O Hf O O O O Hf O O O O O O O Hf O O O O Hf Hf O Ca Ca O O O Ti Ca Ti Ca Ca O O O O O Ca O", "tags": "101111111000101100001001001001001111110001001000101111111000110011000111211211111111222211121212121221211221222221112122212122121222112111211222111111111111111111", "positions_angstrom": [[5.371, 6.769, 14.644], [1.604, 3.578, 8.842], [8.966, 1.632, 9.864], [0.44, 2.855, 11.05], [7.18, 5.264, 12.075], [8.06, 9.659, 10.008], [7.492, 0.109, 12.385], [4.864, 5.32, 11.026], [5.506, 9.575, 10.91], [5.848, 6.997, 9.205], [1.526, 3.075, 7.309], [8.261, 9.441, 5.578], [8.529, 0.434, 13.672], [1.726, 1.472, 7.244], [9.534, 6.454, 12.341], [0.432, 10.064, 14.919], [8.939, 3.014, 6.224], [4.393, 4.19, 7.251], [9.164, 0.213, 7.701], [5.529, 4.785, 6.193], [4.43, 1.411, 10.48], [5.599, 0.946, 6.407], [9.341, 0.075, 6.084], [9.769, 9.781, 13.814], [7.541, 5.536, 7.762], [2.897, 3.779, 6.646], [5.269, 3.168, 12.354], [0.413, 10.182, 5.822], [8.28, 0.438, 9.022], [7.426, 10.184, 14.827], [4.138, 5.215, 8.484], [7.196, 8.347, 6.21], [1.304, 5.366, 10.663], [7.312, 7.964, 11.92], [0.556, 0.22, 10.36], [10.117, 1.435, 10.973], [1.431, 9.515, 9.703], [5.091, 5.367, 13.73], [1.435, 9.415, 8.062], [3.192, 10.084, 6.173], [8.231, 4.339, 5.521], [9.671, 1.323, 12.496], [5.116, 2.912, 7.947], [6.744, 0.899, 8.736], [8.307, 6.593, 9.994], [7.1, 5.345, 6.203], [7.702, 2.66, 7.248], [7.386, 6.855, 8.706], [2.925, 9.768, 10.396], [7.171, 6.848, 5.522], [1.598, 3.803, 10.422], [4.552, 6.168, 9.715], [4.0, 2.239, 11.838], [8.546, 1.775, 14.723], [4.418, 10.372, 9.996], [8.112, 6.556, 11.637], [7.111, 9.457, 11.344], [1.708, 10.411, 6.805], [7.702, 8.119, 7.74], [9.097, 1.572, 5.432], [5.654, 4.764, 12.311], [1.807, 7.236, 12.47], [4.488, 10.1, 8.402], [6.295, 1.896, 7.545], [0.923, 8.057, 10.167], [3.315, 1.253, 12.919], [5.653, 8.899, 6.228], [4.717, 10.113, 6.793], [10.487, 3.394, 6.735], [2.873, 3.343, 11.312], [1.808, 6.889, 10.897], [3.278, 7.066, 10.157], [4.773, 5.96, 23.567], [1.161, 5.863, 19.872], [7.254, 3.982, 19.155], [6.212, 9.463, 22.041], [5.207, 9.297, 18.157], [6.407, 7.577, 17.958], [1.54, 7.982, 17.642], [2.552, 0.762, 19.439], [2.445, 7.564, 19.422], [9.122, 8.158, 18.282], [6.347, 2.418, 19.978], [6.362, 5.897, 19.866], [2.331, 5.962, 23.516], [0.961, 2.462, 22.035], [10.023, 9.462, 23.567], [5.097, 0.713, 21.749], [5.718, 4.482, 17.816], [6.922, 1.294, 15.956], [1.538, 0.572, 17.791], [10.346, 7.712, 21.753], [3.068, 7.909, 16.032], [5.098, 7.711, 21.754], [0.867, 1.118, 14.981], [10.347, 4.213, 21.751], [0.146, 9.438, 18.158], [2.331, 2.462, 23.509], [2.744, 4.621, 17.624], [8.877, 4.21, 23.144], [6.214, 2.462, 22.046], [10.3, 4.275, 19.285], [10.023, 5.961, 23.567], [7.776, 7.464, 19.457], [3.759, 9.646, 19.495], [5.097, 4.21, 21.753], [2.373, 0.709, 21.554], [2.498, 3.276, 15.234], [0.962, 5.962, 22.041], [2.331, 9.465, 23.514], [3.625, 4.209, 23.142], [7.582, 2.464, 23.523], [7.625, 4.207, 21.56], [2.047, 6.383, 15.242], [1.409, 4.672, 16.005], [2.996, 4.024, 19.47], [7.625, 0.717, 21.56], [3.782, 2.257, 19.148], [7.624, 7.711, 21.559], [4.772, 9.461, 23.565], [3.625, 0.71, 23.139], [8.947, 2.896, 19.63], [6.211, 5.96, 22.043], [6.659, 0.096, 17.622], [3.626, 7.71, 23.143], [7.582, 9.465, 23.514], [7.654, 2.42, 17.577], [2.375, 4.213, 21.555], [1.202, 9.32, 19.947], [8.876, 7.711, 23.143], [10.025, 2.46, 23.564], [10.346, 0.711, 21.749], [10.081, 9.848, 16.287], [1.274, 2.78, 19.848], [4.772, 2.459, 23.568], [0.341, 4.635, 14.229], [6.703, 9.441, 19.874], [7.646, 0.92, 19.28], [7.582, 5.963, 23.516], [1.867, 9.266, 14.814], [0.022, 3.98, 17.353], [2.374, 7.711, 21.559], [0.962, 9.462, 22.039], [8.877, 0.711, 23.144], [5.217, 1.997, 15.51], [4.553, 4.054, 15.788], [3.142, 1.036, 15.516], [4.294, 7.942, 14.248], [3.845, 5.907, 19.698], [4.149, 9.688, 16.529], [5.134, 6.127, 18.28], [3.115, 9.177, 12.824], [0.331, 6.424, 13.711], [8.297, 8.299, 15.743], [10.023, 1.796, 16.83], [3.908, 7.604, 17.997], [9.436, 0.419, 18.776], [8.735, 5.557, 19.2], [4.69, 6.354, 16.118], [10.066, 7.216, 14.98], [1.041, 2.659, 13.419], [6.896, 7.026, 14.742]]}, "structure_after_r2SCAN": {"cell_angstrom": [10.5, 10.5, 29.0], "elements": "Si O O O O O O O O O Si O Si O O Si Si Si O O O O Si O O O O O Si O O Si O O O Si Si O O O O O O O O Si O Si O O Si Si Si O Si Si Si Si O O Si O O Si O O O Si O O Si O O O Hf Hf Hf O O Hf Hf O O O O Hf O O O Hf O O Hf O O O Hf O O Hf Hf Hf O Hf O O O O Hf O Hf O O O Hf Hf O O O O Hf O Hf O Hf O O O O Hf O O O O O O O Hf O O O O Hf Hf O Ca Ca O O O Ti Ca Ti Ca Ca O O O O O Ca O", "tags": "101111111000101100001001001001001111110001001000101111111000110011000111211211111111222211121212121221211221222221112122212122121222112111211222111111111111111111", "positions_angstrom": [[5.66, 6.704, 14.524], [1.604, 3.578, 8.842], [8.964, 1.644, 9.852], [0.446, 2.893, 11.025], [7.293, 5.199, 11.923], [8.072, 9.644, 9.983], [7.611, 0.044, 12.385], [4.872, 5.357, 11.036], [5.528, 9.595, 10.936], [5.848, 6.997, 9.205], [1.526, 3.075, 7.309], [8.261, 9.441, 5.578], [8.742, 0.353, 13.608], [1.726, 1.472, 7.244], [9.614, 6.467, 12.301], [0.689, 9.99, 14.776], [8.939, 3.014, 6.224], [4.393, 4.19, 7.251], [9.164, 0.213, 7.701], [5.529, 4.785, 6.193], [4.461, 1.43, 10.376], [5.599, 0.946, 6.407], [9.341, 0.075, 6.084], [10.012, 9.708, 13.684], [7.541, 5.536, 7.762], [2.897, 3.779, 6.646], [5.378, 3.136, 12.209], [0.413, 10.182, 5.822], [8.28, 0.438, 9.022], [7.698, 10.107, 14.807], [4.138, 5.215, 8.484], [7.196, 8.347, 6.21], [1.363, 5.382, 10.651], [7.324, 7.917, 11.86], [0.602, 0.276, 10.27], [10.156, 1.459, 10.912], [1.457, 9.527, 9.694], [5.312, 5.288, 13.671], [1.435, 9.415, 8.062], [3.192, 10.084, 6.173], [8.231, 4.339, 5.521], [9.782, 1.262, 12.436], [5.116, 2.912, 7.947], [6.744, 0.899, 8.736], [8.373, 6.614, 9.946], [7.1, 5.345, 6.203], [7.702, 2.66, 7.248], [7.386, 6.855, 8.706], [2.953, 9.771, 10.39], [7.171, 6.848, 5.522], [1.627, 3.816, 10.414], [4.56, 6.171, 9.703], [4.083, 2.227, 11.757], [8.786, 1.71, 14.644], [4.446, 10.371, 9.983], [8.192, 6.544, 11.587], [7.156, 9.434, 11.334], [1.708, 10.411, 6.805], [7.702, 8.119, 7.74], [9.097, 1.572, 5.432], [5.773, 4.722, 12.21], [1.926, 7.249, 12.431], [4.488, 10.1, 8.402], [6.295, 1.896, 7.545], [0.931, 8.08, 10.177], [3.47, 1.208, 12.838], [5.653, 8.899, 6.228], [4.717, 10.113, 6.793], [10.487, 3.394, 6.735], [2.9, 3.311, 11.294], [1.849, 6.915, 10.862], [3.3, 7.102, 10.102], [5.156, 5.898, 23.409], [1.53, 5.789, 19.712], [7.6, 3.917, 18.962], [6.595, 9.402, 21.882], [5.53, 9.252, 18.006], [6.768, 7.535, 17.776], [1.88, 7.921, 17.506], [2.878, 0.743, 19.271], [2.79, 7.5, 19.277], [9.49, 8.073, 18.164], [6.703, 2.374, 19.825], [6.711, 5.849, 19.699], [2.715, 5.9, 23.358], [1.345, 2.401, 21.877], [10.407, 9.4, 23.409], [5.48, 0.651, 21.591], [6.034, 4.424, 17.658], [7.171, 1.265, 15.859], [1.875, 0.507, 17.618], [10.729, 7.651, 21.594], [3.361, 7.853, 15.913], [5.481, 7.65, 21.596], [1.107, 1.046, 14.839], [10.731, 4.151, 21.593], [0.487, 9.383, 18.009], [2.715, 2.401, 23.35], [3.07, 4.591, 17.453], [9.261, 4.149, 22.986], [6.598, 2.4, 21.887], [10.635, 4.211, 19.153], [10.407, 5.9, 23.409], [8.11, 7.405, 19.3], [4.105, 9.639, 19.335], [5.48, 4.149, 21.595], [2.756, 0.648, 21.395], [2.729, 3.232, 15.089], [1.346, 5.901, 21.883], [2.715, 9.404, 23.356], [4.008, 4.148, 22.983], [7.966, 2.403, 23.365], [8.008, 4.146, 21.402], [2.327, 6.346, 15.113], [1.677, 4.645, 15.862], [3.339, 3.982, 19.293], [8.008, 0.656, 21.402], [4.124, 2.218, 18.957], [8.007, 7.65, 21.401], [5.156, 9.4, 23.406], [4.009, 0.649, 22.981], [9.298, 2.823, 19.47], [6.595, 5.899, 21.885], [6.951, 0.083, 17.522], [4.01, 7.649, 22.984], [7.965, 9.404, 23.356], [7.976, 2.393, 17.431], [2.758, 4.152, 21.397], [1.554, 9.269, 19.79], [9.26, 7.65, 22.985], [10.409, 2.399, 23.406], [10.729, 0.65, 21.591], [10.368, 9.764, 16.157], [1.639, 2.704, 19.696], [5.156, 2.398, 23.409], [0.551, 4.602, 14.122], [7.06, 9.362, 19.726], [7.985, 0.86, 19.158], [7.966, 5.901, 23.358], [2.141, 9.211, 14.694], [0.348, 3.908, 17.229], [2.758, 7.65, 21.4], [1.345, 9.4, 21.881], [9.261, 0.65, 22.986], [5.465, 1.958, 15.392], [4.786, 3.999, 15.686], [3.397, 0.978, 15.358], [4.586, 7.869, 14.112], [4.201, 5.84, 19.548], [4.468, 9.627, 16.378], [5.482, 6.081, 18.121], [3.395, 9.099, 12.722], [0.476, 6.388, 13.628], [8.528, 8.208, 15.72], [10.295, 1.739, 16.701], [4.252, 7.561, 17.877], [9.758, 0.353, 18.614], [9.076, 5.481, 19.024], [5.003, 6.317, 16.01], [10.314, 7.139, 14.978], [1.215, 2.606, 13.327], [7.19, 6.951, 14.574]]}, "run_times": ["melt and quench of 2 cells with the learned potential PET-MAD, 64 runs (162 atoms): 3,599 to 6,695 s each on 4 vCPUs (AMD EPYC, Intel Xeon).", "r²SCAN relaxation, 128 runs (162 atoms): 122 to 796 s each on 16 vCPUs (AMD EPYC, Intel Xeon).", "HSE06 single point, 4 runs (162 atoms): 448 to 781 s each on 16 vCPUs (AMD EPYC, Intel Xeon)."]}